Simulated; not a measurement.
{"subject": "Diffusion of W along the Σ5 (310)[001] symmetric tilt boundary of Cu (fcc)", "series": ["Solutes and the host's own atoms diffusing along the Σ5 (310)[001] symmetric tilt boundary of Cu (fcc), in which the moving element changes", "Diffusion of W along grain boundaries of Cu (fcc), in which the boundary changes", "Diffusion of W along the Σ5 (310)[001] symmetric tilt boundary of metals, in which the host changes"], "method": "Plane-wave PAW r²SCAN in our DFT code, at a cutoff of 450 eV, with no spin–orbit coupling, zero-point energy, tunnelling or entropy. The periodic cell has 160 sites and one defect, 9.1 Å from its images. Its size is fixed, as are the atoms at its second boundary, 11.6 Å away. The perfect crystal's cell has 108 sites, and meshes that are about as dense. A learned potential proposed the defect's forms and the hops between them, some of several atoms at once, within about 4.5 Å of the boundary. An optimiser of ours then relaxed on r²SCAN's forces the forms that might be lowest, and the forms and saddles of the lowest routes, aiming at 0.03 eV/Å, on 4 k-points and with a Gaussian smearing of 0.25 eV. It passed by those of the host's hops that the potential, corrected by the case's DFT results, put about 0.3 eV or more under their route's top. Hops in which atoms pass from site to site in a ring round the cell were left out. Each relaxed hop was traced from end to end, in steps that move no atom by more than about 1 Å, so a short one may have no points but its ends and its top. No frequencies were calculated. Each energy is a single point on 32 k-points, with a search for lower electronic states, extrapolated from a smearing of 0.15 eV. There the program solves a few k-points and interpolates to the rest, and the search's trials take a coarser mesh. The other methods are such single points on r²SCAN's deciding structures, on 32 k-points, scaled to their own volume of Cu: PBEsol (360 eV, lengths × 0.9964) and RPBE (360 eV, lengths × 1.0269). Lengths, charges and moments are r²SCAN's. A route is a chain of hops that carries W on without end, at least partly along the named direction, and its migration barrier is its highest point over that defect's lowest form. A guest and its vacancy or extra atom travel together, within about half the cell's width, so routes on which they part are left out. Each activation energy counts from the lowest state in its own cell, so where the boundary binds the mover it can have a higher one than the crystal and still carry more. An activation energy adds the cost of forming that defect from the lowest state of W in the same cell, with the host's atoms taken from or given to the perfect crystal.", "known_errors": "In random cases without a gap, a second search, twice as hard and on another potential, changed the easiest direction's value by 0.03 eV on average (2% of the mean value), and by over 0.1 eV in 4 of 32, and the other direction's by 0.02 eV on average (1% of the mean value), and by over 0.1 eV in 3 of 32. In tests, mostly of metals' grain boundaries, a new search in a cell of about twice the area changed the easiest direction's value by 0.15 eV on average (8% of the mean value), and by over 0.1 eV in 7 of 12, and the other direction's by 0.13 eV on average (6% of the mean value), and by over 0.1 eV in 3 of 11. One ordered boundary or interface at 0 K isn't a real one, which is more disordered and has many routes.", "lab_check": "This sort missed its lab check, of activation energies in metals. Differences between guests in one metal were off by 0.41 eV, or 148% of their measured size. Differences between metals' self-diffusion were off by 0.50 eV, or 54% of their measured size. Most guests' measurements are of the triple product, which includes segregation, and were compared with the route's top over the guest in the perfect crystal. The median of three of our higher-energy boundaries stood for a polycrystal. Each was taken in its easiest direction, though a real polycrystal needs the harder ones too.", "clean_boundary": {"method": "r²SCAN", "crystal": "fcc", "sigma": 5, "disorientation_deg": 36.87, "energy_J_m2": 0.972, "excess_volume_A": 0.33, "work_of_separation_J_m2": 2.82, "roomiest_hole_radius_A": 2.03, "roomiest_hole_radius_in_the_bulk_A": 1.79, "repeat_in_coincidence_cells": 1, "found_by": "A search of 1,189 trials on interatomic potentials, ranked by the learned PET-MAD, varied the grains' slide, the boundary's number of atoms and its repeat, at the crystal's composition. r²SCAN relaxed the lowest candidates, and this is the lowest of those that ended soundly, or the simplest that ties with it."}, "doubts": ["Some of these results are doubtful; see the notes after them."], "in_the_perfect_crystal": [{"defect": "W on a site", "searched": {"PET-MAD": {"starts": 5, "forms": 1}, "r²SCAN": {"forms": 1}}, "forms": [{"form": "A", "W": {"neighbours_A": {"Cu": [2.57, 2.57, 2.57, 2.57, 2.57, 2.57, 2.57, 2.57, 2.57, 2.57, 2.57, 2.57]}, "next_atom_beyond_those_A": 3.58, "Voronoi_volume_A3": 12.0, "from_the_nearest_Cu_site_A": 0.0, "Bader_charge_e": 0.57, "moment_muB": 0.0}, "over_the_lowest_form_eV": {"r²SCAN": 0.0}}], "lowest_form_over_the_lowest_state_of_W_here_eV": {"r²SCAN": 0.0, "PBEsol": 0.0, "RPBE": 0.0}}, {"defect": "W in place of Cu, with one Cu vacancy", "searched": {"PET-MAD": {"starts": 20, "forms": 5, "paths": 8}, "r²SCAN": {"forms": 5, "paths": 1}}, "forms": [{"form": "A", "W": {"neighbours_A": {"Cu": [2.56, 2.56, 2.57, 2.57, 2.57, 2.57, 2.57, 2.57, 2.57, 2.57, 2.58, 2.58]}, "next_atom_beyond_those_A": 3.56, "Voronoi_volume_A3": 12.0, "from_the_nearest_Cu_site_A": 0.02, "Bader_charge_e": 0.58, "moment_muB": 0.0}, "emptiest_Cu_site_before_it_was_emptied": {"neighbours_A": {"Cu": [2.53, 2.53, 2.53, 2.53, 2.53, 2.53, 2.53, 2.53, 2.53, 2.53, 2.53, 2.53]}, "next_atom_beyond_those_A": 3.58, "Voronoi_volume_A3": 11.4}, "nearest_atom_to_that_site_now_A": 2.47, "W_to_that_A": 4.36, "over_the_lowest_form_eV": {"r²SCAN": 0.0}}, {"form": "B", "W": {"neighbours_A": {"Cu": [2.56, 2.56, 2.56, 2.56, 2.56, 2.56, 2.56, 2.57, 2.57, 2.57, 2.57, 2.57]}, "next_atom_beyond_those_A": 3.57, "Voronoi_volume_A3": 11.9, "from_the_nearest_Cu_site_A": 0.0, "Bader_charge_e": 0.56, "moment_muB": 0.0}, "emptiest_Cu_site_before_it_was_emptied": {"neighbours_A": {"Cu": [2.53, 2.53, 2.53, 2.53, 2.53, 2.53, 2.53, 2.53, 2.53, 2.53, 2.53, 2.53]}, "next_atom_beyond_those_A": 3.58, "Voronoi_volume_A3": 11.4}, "nearest_atom_to_that_site_now_A": 2.49, "W_to_that_A": 3.57, "over_the_lowest_form_eV": {"r²SCAN": 0.04}}, {"form": "C", "W": {"neighbours_A": {"Cu": [2.56, 2.56, 2.56, 2.56, 2.57, 2.57, 2.57, 2.57, 2.57, 2.57, 2.58, 2.6]}, "next_atom_beyond_those_A": 3.57, "Voronoi_volume_A3": 12.0, "from_the_nearest_Cu_site_A": 0.02, "Bader_charge_e": 0.58, "moment_muB": 0.0}, "emptiest_Cu_site_before_it_was_emptied": {"neighbours_A": {"Cu": [2.53, 2.53, 2.53, 2.53, 2.53, 2.53, 2.53, 2.53, 2.53, 2.53, 2.53, 2.53]}, "next_atom_beyond_those_A": 3.58, "Voronoi_volume_A3": 11.4}, "nearest_atom_to_that_site_now_A": 2.44, "W_to_that_A": 5.04, "over_the_lowest_form_eV": {"r²SCAN": 0.07}}, {"form": "D", "W": {"neighbours_A": {"Cu": [2.53, 2.53, 2.53, 2.53, 2.56, 2.56, 2.6, 2.6, 2.6, 2.6, 2.61]}, "next_atom_beyond_those_A": 3.46, "Voronoi_volume_A3": 13.0, "from_the_nearest_Cu_site_A": 0.1, "Bader_charge_e": 0.59, "moment_muB": 0.0}, "emptiest_Cu_site_before_it_was_emptied": {"neighbours_A": {"Cu": [2.53, 2.53, 2.53, 2.53, 2.53, 2.53, 2.53, 2.53, 2.53, 2.53, 2.53, 2.53]}, "next_atom_beyond_those_A": 3.58, "Voronoi_volume_A3": 11.4}, "nearest_atom_to_that_site_now_A": 2.43, "W_to_that_A": 2.43, "over_the_lowest_form_eV": {"r²SCAN": 0.11}}], "lowest_form_over_the_lowest_state_of_W_here_eV": {"r²SCAN": 1.12, "PBEsol": 1.21, "RPBE": 0.97}, "main_hops": [{"hop": 1, "between_forms": ["D", "D"], "atoms_that_move_A": [["W", 2.33]], "W_at_the_top": {"neighbours_A": {"Cu": [2.42, 2.43, 2.43, 2.43, 2.72, 2.72, 2.73, 2.73]}, "next_atom_beyond_those_A": 3.27, "Voronoi_volume_A3": 14.8, "Bader_charge_e": 0.61, "moment_muB": 0.36}, "top_over_its_two_ends_eV": {"r²SCAN": [1.05, 1.05]}, "top_over_the_lowest_form_eV": {"r²SCAN": 1.15}}], "lowest_route_in_any_direction": {"hops_in_a_repeat": 5, "repeat_A": 2.53, "highest_hop": 1, "migration_barrier_eV": {"r²SCAN": 1.15, "PBEsol": 1.14, "RPBE": 1.14}}}, {"defect": "W as an interstitial, or on a site beside an interstitial Cu atom", "not_calculated": "The learned potential put this defect's forms, and any routes that it found, over 1 eV above another's."}], "at_the_boundary": [{"defect": "W on a site", "searched": {"PET-MAD": {"starts": 25, "forms": 9}, "r²SCAN": {"forms": 1}}, "forms": [{"form": "A", "W": {"height_A": 0.0, "neighbours_A": {"Cu": [2.63, 2.63, 2.67, 2.67, 2.67, 2.67, 2.81, 2.81, 2.81, 2.82, 2.82, 2.82, 2.86, 2.87]}, "next_atom_beyond_those_A": 3.54, "Voronoi_volume_A3": 14.3, "from_the_nearest_Cu_site_A": 0.02, "Bader_charge_e": 0.66, "moment_muB": 0.0}, "over_the_lowest_form_eV": {"r²SCAN": 0.0}}], "lowest_form_over_the_lowest_state_of_W_here_eV": {"r²SCAN": 0.0, "PBEsol": 0.0, "RPBE": 0.0}}, {"defect": "W in place of Cu, with one Cu vacancy", "searched": {"PET-MAD": {"starts": 202, "forms": 179, "paths": 260}, "r²SCAN": {"forms": 18, "paths": 12, "further_tops_looked_at": 8}}, "forms": [{"form": "A", "W": {"height_A": 0.01, "neighbours_A": {"Cu": [2.61, 2.64, 2.66, 2.67, 2.67, 2.67, 2.8, 2.8, 2.8, 2.81, 2.81, 2.82, 2.86, 2.86]}, "next_atom_beyond_those_A": 3.48, "Voronoi_volume_A3": 14.3, "from_the_nearest_Cu_site_A": 0.02, "Bader_charge_e": 0.67, "moment_muB": 0.0}, "emptiest_Cu_site_before_it_was_emptied": {"height_A": 1.15, "neighbours_A": {"Cu": [2.29, 2.42, 2.44, 2.44, 2.44, 2.51, 2.52, 2.52, 2.65, 2.65]}, "next_atom_beyond_those_A": 3.43, "Voronoi_volume_A3": 11.9}, "nearest_atom_to_that_site_now_A": 1.97, "W_to_that_A": 4.61, "over_the_lowest_form_eV": {"r²SCAN": 0.0}}, {"form": "B", "W": {"height_A": 2.05, "neighbours_A": {"Cu": [2.47, 2.51, 2.56, 2.56, 2.57, 2.58, 2.58, 2.58, 2.61, 2.63, 2.73, 2.74]}, "next_atom_beyond_those_A": 3.51, "Voronoi_volume_A3": 12.3, "from_the_nearest_Cu_site_A": 0.06, "Bader_charge_e": 0.58, "moment_muB": 0.0}, "emptiest_Cu_site_before_it_was_emptied": {"height_A": 1.15, "neighbours_A": {"Cu": [2.29, 2.42, 2.44, 2.44, 2.44, 2.51, 2.52, 2.52, 2.65, 2.65]}, "next_atom_beyond_those_A": 3.43, "Voronoi_volume_A3": 11.9}, "nearest_atom_to_that_site_now_A": 1.97, "W_to_that_A": 3.57, "over_the_lowest_form_eV": {"r²SCAN": 0.31}}, {"form": "C", "W": {"height_A": 1.27, "neighbours_A": {"Cu": [2.49, 2.52, 2.56, 2.57, 2.59, 2.61, 2.75, 2.78, 2.79, 2.8, 2.8, 2.84]}, "next_atom_beyond_those_A": 3.24, "Voronoi_volume_A3": 13.8, "from_the_nearest_Cu_site_A": 0.38, "Bader_charge_e": 0.63, "moment_muB": 0.0}, "emptiest_Cu_site_before_it_was_emptied": {"height_A": 1.15, "neighbours_A": {"Cu": [2.29, 2.42, 2.44, 2.44, 2.44, 2.51, 2.52, 2.52, 2.65, 2.65]}, "next_atom_beyond_those_A": 3.43, "Voronoi_volume_A3": 11.9}, "nearest_atom_to_that_site_now_A": 1.75, "W_to_that_A": 2.25, "over_the_lowest_form_eV": {"r²SCAN": 0.47}}, {"form": "D", "W": {"height_A": 1.44, "neighbours_A": {"Cu": [2.48, 2.49, 2.56, 2.56, 2.6, 2.6, 2.61, 2.61, 2.62, 2.64, 2.72, 2.94]}, "next_atom_beyond_those_A": 3.53, "Voronoi_volume_A3": 12.9, "from_the_nearest_Cu_site_A": 0.12, "Bader_charge_e": 0.63, "moment_muB": 0.0}, "emptiest_Cu_site_before_it_was_emptied": {"height_A": 1.15, "neighbours_A": {"Cu": [2.29, 2.42, 2.44, 2.44, 2.44, 2.51, 2.52, 2.52, 2.65, 2.65]}, "next_atom_beyond_those_A": 3.43, "Voronoi_volume_A3": 11.9}, "nearest_atom_to_that_site_now_A": 1.95, "W_to_that_A": 4.33, "over_the_lowest_form_eV": {"r²SCAN": 0.47}}, {"form": "E", "W": {"height_A": 0.98, "neighbours_A": {"Cu": [2.35, 2.53, 2.54, 2.54, 2.55, 2.56, 2.56, 2.6, 2.67, 2.72]}, "next_atom_beyond_those_A": 3.21, "Voronoi_volume_A3": 13.0, "from_the_nearest_Cu_site_A": 0.28, "Bader_charge_e": 0.58, "moment_muB": 0.0}, "emptiest_Cu_site_before_it_was_emptied": {"height_A": 0.0, "neighbours_A": {"Cu": [2.41, 2.41, 2.43, 2.43, 2.43, 2.43, 2.51, 2.51, 2.56, 2.56]}, "next_atom_beyond_those_A": 3.46, "Voronoi_volume_A3": 11.4}, "nearest_atom_to_that_site_now_A": 2.22, "W_to_that_A": 4.22, "over_the_lowest_form_eV": {"r²SCAN": 1.05}}], "lowest_form_over_the_lowest_state_of_W_here_eV": {"r²SCAN": 0.71, "PBEsol": 0.77, "RPBE": 0.59}, "main_hops": [{"hop": 1, "between_forms": ["one that isn't listed", "E"], "atoms_that_move_A": [["Cu", 2.63], ["Cu", 2.27], ["W", 1.44]], "W_at_the_top": {"height_A": 0.94, "neighbours_A": {"Cu": [2.37, 2.5, 2.53, 2.55, 2.6, 2.62, 2.62, 2.63, 2.67, 2.73]}, "next_atom_beyond_those_A": 3.18, "Voronoi_volume_A3": 13.3, "Bader_charge_e": 0.59, "moment_muB": 0.0}, "top_over_the_lowest_form_eV": {"r²SCAN": 1.25}}, {"hop": 2, "between_forms": ["E", "C"], "atoms_that_move_A": [["Cu", 2.38], ["W", 2.12], ["Cu", 0.83]], "W_at_the_top": {"height_A": 1.1, "neighbours_A": {"Cu": [2.4, 2.46, 2.5, 2.54, 2.61, 2.64, 2.66, 2.7, 2.75, 2.81, 3.03]}, "next_atom_beyond_those_A": 3.22, "Voronoi_volume_A3": 13.5, "Bader_charge_e": 0.6, "moment_muB": 0.0}, "top_over_its_two_ends_eV": {"r²SCAN": [0.23, 0.81]}, "top_over_the_lowest_form_eV": {"r²SCAN": 1.28}}, {"hop": 3, "between_forms": ["one that isn't listed", "one that isn't listed"], "atoms_that_move_A": [["W", 1.83], ["Cu", 1.7], ["Cu", 1.64], ["Cu", 1.16], ["Cu", 1.11], ["Cu", 1.1], ["Cu", 0.84]], "W_at_the_top": {"height_A": 1.78, "neighbours_A": {"Cu": [2.57, 2.65, 2.66, 2.67, 2.67, 2.75, 2.77, 2.77, 2.78, 2.85, 2.94, 3.06, 3.21]}, "next_atom_beyond_those_A": 3.62, "Voronoi_volume_A3": 15.5, "Bader_charge_e": 0.61, "moment_muB": 0.0}, "top_over_the_lowest_form_eV": {"r²SCAN": 1.47}}, {"hop": 4, "between_forms": ["D", "B"], "atoms_that_move_A": [["W", 2.56], ["Cu", 2.52], ["Cu", 2.43]], "W_at_the_top": {"height_A": 1.76, "neighbours_A": {"Cu": [2.42, 2.42, 2.52, 2.54, 2.58, 2.58, 2.61, 2.61, 2.65]}, "next_atom_beyond_those_A": 2.96, "Voronoi_volume_A3": 13.5, "Bader_charge_e": 0.6, "moment_muB": 0.0}, "top_over_its_two_ends_eV": {"r²SCAN": [1.01, 1.17]}, "top_over_the_lowest_form_eV": {"r²SCAN": 1.48}}], "lowest_route_along_[001]": {"hops_in_a_repeat": 6, "repeat_A": {"[001]": 3.58, "[1-30]": 0.0}, "highest_hop": 2, "migration_barrier_eV": {"r²SCAN": 1.28, "PBEsol": 1.26, "RPBE": 1.03}}, "lowest_route_along_[1-30]": {"highest_hop": 4, "migration_barrier_eV": {"r²SCAN": 1.48, "PBEsol": 1.47, "RPBE": 1.33}}}, {"defect": "W as an interstitial, or on a site beside an interstitial Cu atom", "searched": {"PET-MAD": {"starts": 132, "forms": 71, "paths": 460}, "r²SCAN": {"forms": 13, "paths": 10, "further_tops_looked_at": 12}}, "forms": [{"form": "A", "W": {"height_A": 0.0, "neighbours_A": {"Cu": [2.64, 2.64, 2.67, 2.67, 2.68, 2.68, 2.81, 2.83, 2.84, 2.84, 2.86, 2.86, 2.87, 2.87]}, "next_atom_beyond_those_A": 3.47, "Voronoi_volume_A3": 14.5, "from_the_nearest_Cu_site_A": 0.03, "Bader_charge_e": 0.67, "moment_muB": 0.0}, "Cu_atom_farthest_off_a_site": {"height_A": 0.02, "neighbours_A": {"Cu": [2.29, 2.31, 2.31, 2.35, 2.36, 2.36, 2.36, 2.52, 2.52, 2.73, 2.79]}, "next_atom_beyond_those_A": 3.76, "Voronoi_volume_A3": 10.3, "from_the_nearest_Cu_site_A": 1.93}, "W_to_that_A": 3.76, "host_atoms_well_off_their_sites": 1, "over_the_lowest_form_eV": {"r²SCAN": 0.0}}, {"form": "B", "W": {"height_A": 0.0, "neighbours_A": {"Cu": [2.59, 2.62, 2.62, 2.63, 2.65, 2.65, 2.78, 2.79, 2.79, 2.79, 2.82, 2.82, 2.95, 2.96]}, "next_atom_beyond_those_A": 3.5, "Voronoi_volume_A3": 14.1, "from_the_nearest_Cu_site_A": 0.07, "Bader_charge_e": 0.66, "moment_muB": 0.0}, "Cu_atom_farthest_off_a_site": {"height_A": 0.01, "neighbours_A": {"Cu": [2.3, 2.31, 2.31, 2.33, 2.33, 2.33, 2.34, 2.47, 2.54, 2.77, 2.8]}, "next_atom_beyond_those_A": 3.73, "Voronoi_volume_A3": 10.2, "from_the_nearest_Cu_site_A": 1.95}, "W_to_that_A": 4.15, "host_atoms_well_off_their_sites": 1, "over_the_lowest_form_eV": {"r²SCAN": 0.0}}, {"form": "C", "W": {"height_A": 1.81, "neighbours_A": {"Cu": [2.58, 2.58, 2.59, 2.67, 2.67, 2.69, 2.71, 2.73, 2.73, 2.74, 2.82, 2.83, 2.89]}, "next_atom_beyond_those_A": 3.42, "Voronoi_volume_A3": 13.9, "from_the_nearest_Cu_site_A": 0.47, "Bader_charge_e": 0.65, "moment_muB": 0.0}, "Cu_atom_farthest_off_a_site": {"height_A": 0.54, "neighbours_A": {"Cu": [2.31, 2.32, 2.36, 2.4, 2.45, 2.51, 2.53, 2.63, 2.77], "W": [2.71]}, "next_atom_beyond_those_A": 3.02, "Voronoi_volume_A3": 11.7, "from_the_nearest_Cu_site_A": 1.43}, "W_to_that_A": 2.71, "host_atoms_well_off_their_sites": 2, "over_the_lowest_form_eV": {"r²SCAN": 0.37}}, {"form": "D", "W": {"height_A": 1.11, "neighbours_A": {"Cu": [2.44, 2.46, 2.47, 2.5, 2.51, 2.58, 2.59, 2.6, 2.61, 2.81, 2.81]}, "next_atom_beyond_those_A": 3.19, "Voronoi_volume_A3": 12.7, "from_the_nearest_Cu_site_A": 0.25, "Bader_charge_e": 0.59, "moment_muB": 0.0}, "Cu_atom_farthest_off_a_site": {"height_A": 0.16, "neighbours_A": {"Cu": [2.28, 2.32, 2.32, 2.34, 2.35, 2.36, 2.49, 2.58, 2.63], "W": [2.47]}, "next_atom_beyond_those_A": 3.0, "Voronoi_volume_A3": 10.5, "from_the_nearest_Cu_site_A": 1.95}, "W_to_that_A": 2.47, "host_atoms_well_off_their_sites": 1, "over_the_lowest_form_eV": {"r²SCAN": 0.87}}, {"form": "E", "W": {"height_A": 0.69, "neighbours_A": {"Cu": [2.42, 2.43, 2.48, 2.58, 2.59, 2.62, 2.62, 2.68, 2.68, 2.71, 2.93, 2.94]}, "next_atom_beyond_those_A": 3.15, "Voronoi_volume_A3": 12.8, "from_the_nearest_Cu_site_A": 1.71, "Bader_charge_e": 0.61, "moment_muB": 0.0}, "host_atoms_well_off_their_sites": 3, "over_the_lowest_form_eV": {"r²SCAN": 1.08}}, {"form": "F", "W": {"height_A": 1.71, "neighbours_A": {"Cu": [2.43, 2.47, 2.49, 2.52, 2.58, 2.61, 2.66, 2.67, 2.83, 2.86, 2.91, 2.93, 2.96]}, "next_atom_beyond_those_A": 3.55, "Voronoi_volume_A3": 13.2, "from_the_nearest_Cu_site_A": 0.76, "Bader_charge_e": 0.63, "moment_muB": 0.0}, "Cu_atom_farthest_off_a_site": {"height_A": 0.24, "neighbours_A": {"Cu": [2.36, 2.37, 2.37, 2.39, 2.4, 2.42, 2.48, 2.5, 2.59], "W": [2.47]}, "next_atom_beyond_those_A": 3.17, "Voronoi_volume_A3": 11.0, "from_the_nearest_Cu_site_A": 1.87}, "W_to_that_A": 2.47, "host_atoms_well_off_their_sites": 3, "over_the_lowest_form_eV": {"r²SCAN": 1.32}}], "lowest_form_over_the_lowest_state_of_W_here_eV": {"r²SCAN": 0.36, "PBEsol": 0.36, "RPBE": 0.31}, "main_hops": [{"hop": 1, "between_forms": ["D", "E"], "atoms_that_move_A": [["W", 1.66], ["Cu", 1.48], ["Cu", 1.02]], "W_at_the_top": {"height_A": 0.72, "neighbours_A": {"Cu": [2.41, 2.44, 2.44, 2.48, 2.56, 2.57, 2.59, 2.65, 2.82, 2.91, 2.99]}, "next_atom_beyond_those_A": 3.25, "Voronoi_volume_A3": 13.0, "Bader_charge_e": 0.59, "moment_muB": 0.0}, "top_over_its_two_ends_eV": {"r²SCAN": [0.38, 0.18]}, "top_over_the_lowest_form_eV": {"r²SCAN": 1.25}}, {"hop": 2, "between_forms": ["F", "one that isn't listed"], "atoms_that_move_A": [["Cu", 2.03], ["Cu", 1.41]], "Cu_at_the_top": {"height_A": 0.6, "neighbours_A": {"Cu": [2.29, 2.3, 2.32, 2.37, 2.45, 2.52, 2.63, 2.68]}, "next_atom_beyond_those_A": 2.89, "Voronoi_volume_A3": 12.4, "Bader_charge_e": -0.02, "moment_muB": -0.0}, "top_over_the_lowest_form_eV": {"r²SCAN": 1.49}}, {"hop": 3, "between_forms": ["C", "F"], "atoms_that_move_A": [["W", 2.01], ["Cu", 1.95], ["Cu", 1.88]], "W_at_the_top": {"height_A": 1.65, "neighbours_A": {"Cu": [2.47, 2.47, 2.56, 2.57, 2.59, 2.61, 2.65, 2.65, 2.71]}, "next_atom_beyond_those_A": 3.07, "Voronoi_volume_A3": 13.9, "Bader_charge_e": 0.61, "moment_muB": 0.0}, "top_over_its_two_ends_eV": {"r²SCAN": [1.16, 0.21]}, "top_over_the_lowest_form_eV": {"r²SCAN": 1.53}}], "lowest_route_along_[001]": {"hops_in_a_repeat": 4, "repeat_A": {"[001]": 3.58, "[1-30]": 0.0}, "highest_hop": 1, "migration_barrier_eV": {"r²SCAN": 1.25, "PBEsol": 1.25, "RPBE": 0.99}}, "lowest_route_along_[1-30]": {"hops_in_a_repeat": 10, "repeat_A": {"[001]": 3.58, "[1-30]": 5.65}, "highest_hop": 3, "migration_barrier_eV": {"r²SCAN": 1.53, "PBEsol": 1.55, "RPBE": 1.28}}}], "result": {"in the perfect crystal": {"carried_in_r²SCAN_by": "W in place of Cu, with one Cu vacancy", "activation_energy_eV": {"r²SCAN": 2.27, "PBEsol": 2.36, "RPBE": 2.11}}, "along [001]": {"carried_in_r²SCAN_by": "W as an interstitial, or on a site beside an interstitial Cu atom", "activation_energy_eV": {"r²SCAN": 1.61, "PBEsol": 1.61, "RPBE": 1.3}}, "along [1-30]": {"carried_in_r²SCAN_by": "W as an interstitial, or on a site beside an interstitial Cu atom", "activation_energy_eV": {"r²SCAN": 1.89, "PBEsol": 1.91, "RPBE": 1.59}}, "segregation_energy_eV_negative_if_bound": {"r²SCAN": -0.72, "PBEsol": -0.73, "RPBE": -0.45}, "easiest_top_over_the_lowest_state_in_the_perfect_crystal_eV": {"r²SCAN": 0.89, "PBEsol": 0.88, "RPBE": 0.84}, "easiest_direction_less_the_perfect_crystal_eV": {"r²SCAN": -0.66, "PBEsol": -0.75, "RPBE": -0.81}, "agreement": "The methods agree on the sign. In r²SCAN, PBEsol and RPBE the activation energy is lower along the boundary. They span 0.15 eV, or 19% of the largest.", "with_the_segregation_energy_counted": {"about": "That difference plus the segregation energy is the change in the activation energy of the flux of W, while it's dilute and in equilibrium with the perfect crystal. A strongly bound one soon fills its sites, and then gains less.", "easiest_direction_less_the_perfect_crystal_eV": {"r²SCAN": -1.38, "PBEsol": -1.47, "RPBE": -1.27}, "agreement": "The methods agree on the sign. In r²SCAN, PBEsol and RPBE that flux has a lower activation energy along the boundary. They span 0.20 eV, or 14% of the largest."}, "second_code": "On the same structures and the relaxations' k-points, r²SCAN gives the easiest route a migration barrier of 1.28 eV in our DFT code and 1.26 eV in VASP, 2% apart.", "log10_rates": {"about": "The common logarithm of (kT/h) exp(−E/kT), per second, with that activation energy as E. The prefactor is assumed, and entropies and correlation are left out, so it may be off by a few powers of ten.", "at_100_C": {"easiest direction": {"r²SCAN": -8.9, "PBEsol": -8.9, "RPBE": -4.7, "spread": 4.2}, "perfect crystal": {"r²SCAN": -17.8, "PBEsol": -19.0, "RPBE": -15.6, "spread": 3.4}}, "at_400_C": {"easiest direction": {"r²SCAN": 1.1, "PBEsol": 1.1, "RPBE": 3.4, "spread": 2.3}, "perfect crystal": {"r²SCAN": -3.8, "PBEsol": -4.5, "RPBE": -2.7, "spread": 1.8}}}}, "structures": {"of": "W as an interstitial, or on a site beside an interstitial Cu atom, at the boundary, relaxed in r²SCAN", "cell_A": [[7.1513, 5.6536, 0.0], [-7.1513, 5.6536, 0.0], [0.0, 0.0, 23.2678]], "boundary_at_z_A": 11.63, "symbols": "Cu Cu Cu Cu Cu Cu Cu Cu Cu Cu Cu Cu Cu Cu Cu Cu Cu Cu Cu Cu Cu Cu Cu Cu Cu Cu Cu Cu Cu Cu Cu Cu Cu Cu Cu Cu Cu Cu Cu Cu Cu Cu Cu Cu Cu Cu Cu Cu Cu Cu Cu Cu Cu Cu Cu Cu Cu Cu Cu Cu Cu Cu Cu Cu Cu Cu Cu Cu Cu Cu Cu Cu Cu Cu Cu Cu Cu Cu Cu Cu Cu Cu Cu Cu Cu Cu Cu Cu Cu Cu Cu Cu Cu Cu Cu Cu Cu Cu Cu Cu Cu Cu Cu Cu Cu Cu Cu Cu Cu Cu Cu Cu Cu Cu Cu Cu Cu Cu Cu Cu Cu Cu Cu Cu Cu Cu Cu Cu Cu Cu Cu Cu Cu Cu Cu Cu Cu Cu Cu Cu Cu Cu Cu Cu Cu Cu Cu Cu Cu Cu Cu Cu Cu Cu Cu Cu Cu Cu Cu Cu W", "lowest_form_A": [[-0.89, 10.37, 0.0], [-2.68, 6.55, 0.0], [-2.68, 8.78, 1.15], [-0.89, 7.06, 1.56], [-0.89, 7.06, 21.7], [-2.68, 8.78, 22.12], [2.68, 4.71, 0.0], [0.89, 0.9, 0.0], [0.89, 3.13, 1.15], [2.68, 1.4, 1.56], [2.68, 1.4, 21.7], [0.89, 3.13, 22.12], [2.68, 10.37, 0.0], [0.89, 6.55, 0.0], [0.89, 8.78, 1.15], [2.68, 7.06, 1.56], [2.68, 7.06, 21.7], [0.89, 8.78, 22.12], [6.26, 10.37, 0.0], [4.47, 6.55, 0.0], [4.47, 8.78, 1.15], [6.26, 7.06, 1.56], [6.26, 7.06, 21.7], [4.47, 8.78, 22.12], [-2.68, 11.01, 2.09], [-0.89, 9.35, 2.7], [-2.68, 7.6, 3.28], [-0.89, 5.93, 3.82], [-2.68, 9.89, 4.38], [-0.89, 8.18, 4.96], [-2.67, 6.49, 5.52], [-0.9, 10.45, 6.06], [-2.68, 8.75, 6.62], [-0.86, 7.05, 7.24], [-2.68, 11.0, 7.76], [-0.9, 9.33, 8.31], [-2.71, 7.58, 8.82], [-0.89, 5.89, 9.5], [-2.66, 9.91, 10.0], [-1.09, 8.09, 10.45], [-2.78, 6.5, 11.63], [-0.87, 10.32, 11.63], [-1.11, 8.11, 12.81], [-2.67, 9.93, 13.27], [-0.88, 5.91, 13.75], [-2.71, 7.6, 14.45], [-0.9, 9.34, 14.95], [-2.69, 11.02, 15.51], [-0.86, 7.06, 16.02], [-2.68, 8.76, 16.65], [-0.9, 10.46, 17.2], [-2.67, 6.5, 17.74], [-0.89, 8.19, 18.3], [-2.68, 9.9, 18.89], [-0.89, 5.93, 19.45], [-2.68, 7.61, 19.98], [-0.89, 9.35, 20.57], [-2.68, 11.01, 21.18], [0.89, 5.36, 2.09], [2.68, 3.7, 2.69], [0.89, 1.95, 3.28], [2.69, 0.27, 3.81], [0.89, 4.23, 4.37], [2.68, 2.54, 4.95], [0.9, 0.84, 5.49], [2.67, 4.8, 6.07], [0.9, 3.09, 6.64], [2.67, 1.39, 7.2], [0.9, 5.36, 7.81], [2.67, 3.66, 8.31], [0.9, 1.91, 8.95], [2.71, 0.3, 9.52], [0.9, 4.17, 10.1], [2.75, 2.51, 10.48], [0.9, -1.24, 13.36], [2.78, 4.7, 11.63], [2.75, 2.53, 12.79], [0.9, 4.19, 13.15], [2.71, 0.31, 13.74], [0.9, 1.93, 14.31], [2.67, 3.68, 14.95], [0.9, 5.37, 15.45], [2.66, 1.4, 16.07], [0.9, 3.1, 16.62], [2.67, 4.81, 17.19], [0.9, 0.85, 17.78], [2.68, 2.54, 18.32], [0.9, 4.24, 18.9], [2.69, 0.28, 19.45], [0.9, 1.96, 19.99], [2.68, 3.7, 20.57], [0.9, 5.36, 21.18], [0.89, 11.01, 2.1], [2.68, 9.35, 2.7], [0.89, 7.6, 3.28], [2.68, 5.93, 3.82], [0.89, 9.88, 4.38], [2.68, 8.18, 4.96], [0.9, 6.48, 5.53], [2.69, 10.45, 6.06], [0.9, 8.74, 6.67], [2.66, 7.05, 7.24], [0.9, 11.03, 7.72], [2.69, 9.33, 8.31], [0.9, 7.62, 9.02], [2.68, 5.89, 9.5], [0.9, 10.04, 9.91], [2.88, 8.09, 10.45], [0.9, 6.23, 11.56], [2.67, 10.31, 11.63], [2.91, 8.1, 12.81], [0.9, 8.52, 11.65], [2.68, 5.91, 13.75], [0.9, 7.63, 14.24], [2.69, 9.34, 14.95], [0.9, 11.05, 15.55], [2.66, 7.06, 16.02], [0.9, 8.75, 16.6], [2.69, 10.46, 17.2], [0.9, 6.49, 17.74], [2.68, 8.19, 18.3], [0.89, 9.89, 18.88], [2.68, 5.93, 19.45], [0.9, 7.61, 19.98], [2.68, 9.35, 20.57], [0.9, 11.01, 21.17], [4.47, 11.01, 2.09], [6.26, 9.35, 2.7], [4.47, 7.6, 3.28], [6.25, 5.93, 3.82], [4.47, 9.89, 4.38], [6.26, 8.19, 4.95], [4.46, 6.49, 5.52], [6.28, 10.45, 6.07], [4.47, 8.75, 6.62], [6.28, 7.04, 7.2], [4.48, 11.0, 7.76], [6.27, 9.32, 8.31], [4.5, 7.58, 8.82], [6.24, 5.95, 9.52], [4.46, 9.91, 10.0], [6.2, 8.16, 10.48], [4.57, 6.5, 11.63], [6.17, 10.35, 11.63], [6.2, 8.18, 12.79], [4.47, 9.93, 13.27], [6.23, 5.97, 13.75], [4.51, 7.6, 14.45], [6.28, 9.34, 14.95], [4.48, 11.01, 15.51], [6.28, 7.06, 16.07], [4.48, 8.76, 16.65], [6.28, 10.46, 17.19], [4.46, 6.5, 17.74], [6.26, 8.2, 18.32], [4.47, 9.9, 18.89], [6.25, 5.93, 19.45], [4.47, 7.61, 19.98], [6.26, 9.35, 20.57], [4.47, 11.01, 21.18], [0.9, 0.97, 11.63]], "top_of_the_easiest_route_A": [[-0.89, 10.37, 0.0], [-2.68, 6.55, 0.0], [-2.68, 8.78, 1.15], [-0.89, 7.06, 1.56], [-0.89, 7.06, 21.7], [-2.68, 8.78, 22.12], [2.68, 4.71, 0.0], [0.89, 0.9, 0.0], [0.89, 3.13, 1.15], [2.68, 1.4, 1.56], [2.68, 1.4, 21.7], [0.89, 3.13, 22.12], [2.68, 10.37, 0.0], [0.89, 6.55, 0.0], [0.89, 8.78, 1.15], [2.68, 7.06, 1.56], [2.68, 7.06, 21.7], [0.89, 8.78, 22.12], [6.26, 10.37, 0.0], [4.47, 6.55, 0.0], [4.47, 8.78, 1.15], [6.26, 7.06, 1.56], [6.26, 7.06, 21.7], [4.47, 8.78, 22.12], [-2.69, 11.02, 2.09], [-0.89, 9.38, 2.69], [-2.68, 7.64, 3.28], [-0.91, 5.96, 3.82], [-2.69, 9.95, 4.36], [-0.89, 8.25, 4.95], [-2.68, 6.55, 5.53], [-0.89, 10.52, 6.07], [-2.7, 8.87, 6.58], [-0.89, 7.14, 7.22], [-2.71, 11.14, 7.68], [-0.96, 9.43, 8.41], [-0.97, 6.15, 9.7], [-2.73, 10.38, 9.94], [0.6, 8.47, 11.34], [-2.7, 6.23, 12.03], [-0.83, 10.56, 11.58], [-0.89, 7.95, 13.07], [-2.56, 9.8, 13.22], [-0.86, 5.72, 13.86], [-2.7, 7.47, 14.48], [-0.89, 9.27, 15.06], [-2.67, 10.93, 15.53], [-0.87, 6.96, 16.08], [-2.68, 8.68, 16.68], [-0.89, 10.4, 17.25], [-2.66, 6.42, 17.76], [-0.88, 8.14, 18.33], [-2.68, 9.84, 18.92], [-0.88, 5.89, 19.45], [-2.67, 7.57, 19.99], [-0.89, 9.33, 20.58], [-2.68, 11.0, 21.18], [0.88, 5.37, 2.09], [2.68, 3.73, 2.69], [0.89, 1.99, 3.27], [2.69, 0.31, 3.82], [0.88, 4.28, 4.37], [2.67, 2.6, 4.94], [0.89, 0.9, 5.48], [2.64, 4.89, 6.06], [0.88, 3.18, 6.64], [2.65, 1.47, 7.17], [0.82, 5.46, 7.83], [2.66, 3.83, 8.3], [0.92, 2.02, 8.9], [2.79, 0.39, 9.54], [0.87, 4.3, 10.09], [2.72, 2.62, 10.4], [0.98, 1.05, 11.57], [2.8, 4.67, 11.66], [2.87, 2.38, 12.73], [0.98, 4.05, 13.2], [2.68, 0.15, 13.82], [0.97, 1.84, 14.34], [2.73, 3.57, 14.94], [0.93, 5.23, 15.5], [2.69, 1.31, 16.1], [0.92, 3.01, 16.63], [2.69, 4.72, 17.21], [0.91, 0.78, 17.78], [2.69, 2.48, 18.34], [0.9, 4.18, 18.9], [2.7, 0.24, 19.47], [0.9, 1.92, 20.0], [2.68, 3.67, 20.58], [0.9, 5.34, 21.18], [0.9, 11.02, 2.1], [2.68, 9.36, 2.7], [0.89, 7.63, 3.29], [2.66, 5.97, 3.81], [0.9, 9.93, 4.38], [2.66, 8.23, 4.98], [0.87, 6.55, 5.54], [2.7, 10.51, 6.07], [0.87, 8.83, 6.67], [2.62, 7.13, 7.27], [0.91, 11.12, 7.69], [2.71, 9.43, 8.32], [0.78, 7.78, 8.98], [2.49, 6.07, 9.56], [0.94, 10.2, 9.87], [2.81, 8.24, 10.46], [0.95, 6.24, 11.95], [2.56, 10.33, 11.67], [2.63, 8.05, 12.8], [0.84, 9.82, 13.35], [2.73, 5.81, 13.8], [0.96, 7.47, 14.47], [2.68, 9.23, 14.98], [0.91, 10.94, 15.55], [2.72, 6.96, 16.1], [0.91, 8.68, 16.67], [2.7, 10.38, 17.23], [0.91, 6.42, 17.76], [2.69, 8.13, 18.33], [0.9, 9.85, 18.91], [2.69, 5.89, 19.46], [0.9, 7.57, 20.0], [2.69, 9.33, 20.58], [0.9, 11.0, 21.18], [4.46, 11.02, 2.09], [6.25, 9.37, 2.68], [4.46, 7.63, 3.28], [6.25, 5.97, 3.81], [4.46, 9.93, 4.38], [6.25, 8.25, 4.94], [4.45, 6.56, 5.5], [6.25, 10.51, 6.08], [4.47, 8.81, 6.65], [6.27, 7.15, 7.17], [4.5, 11.07, 7.79], [6.26, 9.41, 8.36], [4.47, 7.64, 8.89], [6.31, 6.08, 9.41], [4.49, 9.97, 10.09], [6.25, 8.18, 10.49], [4.46, 6.64, 11.72], [6.26, 10.28, 11.7], [6.29, 8.04, 12.8], [4.44, 9.69, 13.23], [6.28, 5.87, 13.83], [4.47, 7.49, 14.37], [6.28, 9.19, 14.96], [4.48, 10.88, 15.52], [6.28, 6.97, 16.08], [4.49, 8.66, 16.64], [6.28, 10.37, 17.19], [4.48, 6.42, 17.78], [6.27, 8.13, 18.32], [4.48, 9.84, 18.9], [6.27, 5.9, 19.48], [4.47, 7.58, 20.0], [6.26, 9.33, 20.57], [4.48, 11.0, 21.18], [-2.72, 7.7, 8.69], [-1.92, 8.3, 10.91]]}, "notes_on_the_results": {"doubts": ["For W in place of Cu, with one Cu vacancy, at the boundary: its highest hop along [1-30] moves 3 atoms at once, by 7.5 Å in all, in a cell only 9.1 Å wide, so its barrier may depend on that width."]}, "run_times": ["search for forms and paths on the learned potential PET-MAD, 26 runs (107 to 161 atoms): 1 to 2,587 s each on 8 vCPUs (AMD EPYC 9755, Intel Xeon).", "search for forms and paths on the learned potential PET-MAD, 3 runs (159 to 161 atoms): 111 to 8,931 s each on 16 vCPUs (AMD EPYC 9755, Intel Xeon Platinum 8259CL).", "force constants on the learned potential PET-MAD, from which DFT's optimiser starts, 33 runs (159 to 161 atoms): 61 to 240 s each on 8 vCPUs (AMD EPYC 9755).", "r²SCAN relaxations of forms, paths and saddles in our DFT code, 41 runs (159 to 161 atoms): 12 to 220 s each on one H100.", "r²SCAN single point, with a search for lower electronic states, in our DFT code, 25 runs (107 to 161 atoms): 29 to 56 s each on one H100.", "PBEsol stresses of the perfect crystal, for its lattice, in our DFT code (1 atoms): 4 s on 16 vCPUs (AMD EPYC).", "PBEsol single point, with a search for lower electronic states, in our DFT code, 15 runs (107 to 161 atoms): 20 to 37 s each on one H100.", "RPBE stresses of the perfect crystal, for its lattice, in our DFT code (1 atoms): 5 s on 16 vCPUs (AMD EPYC).", "RPBE single point, with a search for lower electronic states, in our DFT code, 15 runs (107 to 161 atoms): 22 to 41 s each on one H100.", "r²SCAN single point, with a search for lower electronic states, in our DFT code, 2 runs (108 to 160 atoms): 371 to 796 s each on 16 vCPUs (AMD EPYC).", "PBEsol single point, with a search for lower electronic states, in our DFT code (160 atoms): 453 s on 16 vCPUs (AMD EPYC).", "RPBE single point, with a search for lower electronic states, in our DFT code (160 atoms): 482 s on 16 vCPUs (AMD EPYC).", "r²SCAN relaxations of forms, paths and saddles in our DFT code, 6 runs (107 to 108 atoms): 463 to 1,531 s each on 8 vCPUs (AMD EPYC 9755).", "PBEsol single point, with a search for lower electronic states, in our DFT code (108 atoms): 311 s on 8 vCPUs (AMD EPYC).", "RPBE single point, with a search for lower electronic states, in our DFT code (108 atoms): 339 s on 8 vCPUs (AMD EPYC)."]}